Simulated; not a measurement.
{"formula": "Rb2KTlF4", "space_group": "P2/m", "property": "Bader charges", "method": {"name": "r²SCAN, with Bader's analysis of the density", "program": "our DFT code", "known_error": "In our tests on over 100 crystals, our DFT code's and VASP's mean charges of an element differed by 0.01 e in the median, and by about 0.3 e at most, in perchlorates, where our DFT code's match a calculation with all the electrons."}, "notes": ["A Bader charge is not an oxidation state: in a salt it's usually smaller, and in an alloy it also counts how the atoms share the space.", "Our own script averages the atoms' charges, and gives any maximum of the density on a bond between two like atoms of a non-metal or metalloid to those atoms.", "The values leave out spin–orbit coupling.", "The remaining notes are on the crystal's structure and ground state.", "Without spin–orbit coupling, the gap in r²SCAN of a halide of Tl or Pb is typically about 10% too narrow.", "With spin–orbit coupling a gap in r²SCAN is usually too narrow, so it needn't be nearer the real one than the gap without."], "values": {"mean_charges_e": {"Rb": 0.88, "K": 0.88, "Tl": 0.82, "F": -0.86}, "mean_basin_volumes_Å3": {"Rb": 25.6, "K": 20.1, "Tl": 29.5, "F": 17.4}}, "structure": {"cell": {"a": 6.788, "b": 3.914, "c": 6.791, "beta": 109.27}, "sites": [["Rb", "1a", 0, 0, 0], ["Rb", "1f", 0, 0.5, 0.5], ["K", "1e", 0.5, 0.5, 0], ["Tl", "1g", 0.5, 0, 0.5], ["F", "2m", 0.2606, 0, 0.7592], ["F", "2n", 0.2554, 0.5, 0.2445]], "relaxed_in": "r²SCAN", "starting_structure": "a calculated one from the Alexandria database"}, "ground_state": {"method": "r²SCAN", "program": "our DFT code", "energy_above_hull_meV_per_atom": 17, "magnetic_order": "none"}, "run_times": {"this_property": ["Our DFT code, r²SCAN single point with Bader charges (8 atoms, 240 k-points): 18 s on 4 vCPUs (Intel Xeon)."]}}